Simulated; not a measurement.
{"formula": "TiNiSi", "space_group": "F-43m", "property": "relaxed structure and formation energy", "method": {"name": "r²SCAN", "program": "dft", "known_error": "On alloys and other crystals with few anions or none in our tests, it missed measured formation enthalpies by 0.05 eV per atom and volumes by 1.5% on average. Its competing phases and elements may have used any of our builds. Put on one zero, their energies agreed within 0.13 meV per atom in nine of ten, but about one magnetic run in fifty ended in another state."}, "notes": ["A learned potential took the relaxation's first steps, and DFT finished it. No distortion of lower symmetry was looked for, except any that an order of spins or orbitals brings, so the crystal may be unstable against one.", "The hull is built from a list of measured and predicted phases of these elements, in the same method. Most of those were relaxed by a learned potential and then loosely by DFT, which in a few left the potential's cell as it was.", "In our tests the cohesive energies of 22 transition metals missed by 0.4 eV per atom on average, and a compound carries its elements' errors in proportion.", "The formation energy is relative to ω-Ti (lower in r²SCAN than its usual form), ferromagnetic fcc Ni and diamond Si.", "In an intermetallic compound, boride, carbide or silicide of a transition metal, the gap in r²SCAN can be too wide as well as too narrow."], "values": {"formation_energy_eV_per_atom": -0.819, "energy_above_hull_meV_per_atom": 47, "cohesive_energy_eV_per_atom": 5.49, "band_gap_eV": 0.89, "gap_is_direct": false, "least_direct_gap_eV": 1.57, "density_g_per_cm3": 5.26, "volume_Å3_per_atom": 14.18, "magnetic_order": "none", "dimensions_of_bonding": 3, "is_polar": false, "nearest_neighbours_Å": {"Ni–Si": 2.4, "Ti–Ni": 2.4}, "neighbours": {"Ti": "4 Ni at 2.40 Å and 6 Si at 2.77 Å", "Ni": "4 Ti at 2.40 Å and 4 Si at 2.40 Å", "Si": "4 Ni at 2.40 Å and 6 Ti at 2.77 Å"}, "shortest_distances_of_other_pairs_Å": {"Ti–Ti": 3.92, "Ni–Ni": 3.92, "Si–Si": 3.92}, "lowest_mixture_of_other_formulas": [{"formula": "Ti3Ni2Si3", "space_group": "Cmcm", "share_of_atoms": 0.645, "formation_energy_eV_per_atom": -0.814, "structure_is_by_analogy": true}, {"formula": "Ti6Ni16Si7", "space_group": "Fm-3m", "share_of_atoms": 0.312, "formation_energy_eV_per_atom": -0.723, "structure_is_from": "the Materials Project"}, {"formula": "Ti5Si3", "space_group": "P6_3/mcm", "share_of_atoms": 0.043, "formation_energy_eV_per_atom": -0.802, "structure_is_from": "the Materials Project"}], "energy_above_that_mixture_meV_per_atom": -34}, "measured": ["Measured on TiSiNi (Pnma): volume 13.19 Å³/atom (diffraction)."], "structure": {"cell": {"a": 5.541}, "sites": [["Ti", "4a", 0, 0, 0], ["Ni", "4c", 0.25, 0.25, 0.25], ["Si", "4b", 0.5, 0.5, 0.5]], "relaxed_in": "r²SCAN", "before_relaxation": {"source": "a calculated one from the Alexandria database", "space_group": "F-43m", "cell": {"a": 5.577}, "sites": [["Ti", "4a", 0, 0, 0], ["Ni", "4c", 0.25, 0.25, 0.25], ["Si", "4b", 0.5, 0.5, 0.5]]}}, "notes_on_the_results": {"notes": ["The crystal lies 47 meV per atom above another structure of this formula, a measured one (COD 2310665) in space group Pnma. That structure has a formation energy of −0.867 eV per atom and 13.0 Å³ per atom, and is listed with 12 atoms in its primitive cell. On its own mesh of k-points, that structure's gap is zero in r²SCAN.", "The relaxed crystal is itself among the listed phases, one built by analogy with a form of TiNiSn.", "No moments survive from a start with parallel spins.", "The band gap is indirect, from a point near k = (0.13, 0.12, 0) to X. The least direct gap lies at X. Here k is in the reciprocal axes of the conventional cell."]}, "run_times": {"relaxation_and_ground_state": ["The learned potential PET-OMat, first guess at the structure, which DFT may not use (3 atoms): 11 s on 4 vCPUs (AMD EPYC).", "r²SCAN single point, 2 runs (3 atoms): 5 s (6×6×6 k-mesh, spin-polarised) and 5 s (1,024 k-points) on 4 vCPUs (AMD EPYC).", "r²SCAN relaxation (3 atoms, 432 k-points, 4 steps): 7 s on 4 vCPUs (AMD EPYC).", "r²SCAN single point with band energies, 2 runs (3 atoms, 8×8×8 k-mesh): 4 s (bands at 12 k-points) and 5 s (bands at 109 k-points) on 4 vCPUs (AMD EPYC).", "Together these used 2.5 vCPU-minutes."]}}